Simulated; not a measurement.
{"formula": "Sr2CuGe2O7", "space_group": "P-42_1m", "property": "surface energy and band edges", "of": {"face": "(2 0 1)", "termination": "O (out of Sr2O2), with half a plane of O at 0.84 Å, half a plane of O at 1.21 Å, O at 1.52 Å, Ge at 1.66 Å, Ge at 1.87 Å, Sr2O (out of Sr2O2) at 2.12 Å and Cu2O4 at 2.68 Å beneath it as cut"}, "method": {"name": "r²SCAN on a slab", "program": "dft"}, "notes": ["The cut isn't flat, but goes round some atoms.", "The cut breaks 14.5 Sr–O (2.60 to 2.96 Å) and 3.6 Cu–O (1.92 Å) bonds per nm², for the two new faces together.", "The slab is bare and stoichiometric. A learned potential (PET-OMat) chose its cut and starting positions, from which r²SCAN relaxed it, with its middle held.", "The remaining notes are on the crystal's structure and ground state.", "r²SCAN can choose the wrong magnetic order, or give one to a crystal that really has none."], "caution": "Some of these results are doubtful; see the notes after them.", "values": {"surface_energy_J_per_m2": null, "ionisation_energy_eV": null, "electron_affinity_eV": null}, "structure": {"cell": {"a": 8.295, "c": 5.209}, "sites": [["Sr", "4e", 0.1652, 0.6652, 0.4906], ["Cu", "2a", 0, 0, 0], ["Ge", "4e", 0.3595, 0.8595, 0.033], ["O", "2c", 0, 0.5, 0.8281], ["O", "4e", 0.3656, 0.8656, 0.7025], ["O", "8f", 0.0852, 0.1809, 0.8131]], "relaxed_in": "r²SCAN", "starting_structure": "a calculated one from the Materials Project", "slab": {"atoms": 96, "thickness_A": 13.0, "surface_cell": {"a": 8.3, "b": 13.32, "gamma": 90.0}}}, "ground_state": {"method": "r²SCAN", "program": "dft", "energy_above_hull_meV_per_atom": 49, "magnetic_order": "antiferromagnetic"}, "notes_on_the_results": {"notes": ["More than 3.5 Å below the face, neighbouring atoms move 0.5 Å against each other as the slab relaxes, so it may no longer be a piece of this crystal. So its figures are unreliable, and none is given as a value.", "The remaining notes are on the crystal's structure and ground state.", "Without a U, the gap in r²SCAN of a compound with moments on an open d shell can be several times too narrow."], "on_the_method": {"known_error": "None applies, since it gives no value."}}, "run_times": {"this_property": ["The learned potential PET-OMat, first guess at the structure, which DFT may not use (24 atoms): 7 s on 4 vCPUs (AMD EPYC).", "The learned potential PET-OMat, screening and relaxations of candidate slabs, 4 runs: from 3.6 min (at most 200 atoms, 2 faces) to 14 min (at most 96 atoms, 10 faces) on 16 vCPUs, summing to 27 min.", "r²SCAN relaxation in a fixed cell, 5 runs (spin-polarised, cell with vacuum): from 66 s (48 atoms, 8 k-points, 5 steps) to 3.2 min (72 atoms, 8 k-points, 12 steps) on 16 vCPUs (AMD EPYC), summing to 11 min.", "r²SCAN single point, 9 runs (spin-polarised): from 23 s (24 atoms, 108 k-points) to 2.8 min (72 atoms, 18 k-points, cell with vacuum) on 16 vCPUs (AMD EPYC), summing to 12 min.", "r²SCAN single point, 2 runs (24 atoms, spin-polarised): 40 s (36 k-points) and 56 s (40 k-points) on 4 vCPUs (AMD EPYC).", "r²SCAN single point with band energies, 2 runs (72 atoms, spin-polarised, cell with vacuum): 4.7 min (12 k-points, bands at 29 k-points) and 4.8 min (18 k-points, bands at 22 k-points) on 16 vCPUs (AMD EPYC).", "r²SCAN single point with band energies (24 atoms, 36 k-points, bands at 1 k-point, spin-polarised): 33 s on 4 vCPUs (AMD EPYC).", "HSE06 single point with band energies (24 atoms, 36 k-points, bands at 4 k-points, spin-polarised): 76 s on 16 vCPUs (AMD EPYC).", "HSE06 single point (48 atoms, 8 k-points, spin-polarised, cell with vacuum): 5.8 min on 16 vCPUs (AMD EPYC).", "Together these used 18 vCPU-hours.", "These runs were for 3 cuts of its faces together."]}}